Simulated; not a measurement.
{"formula": "MnF2", "space_group": "P4_2/mnm", "property": "the electronic and static permittivities, Born charges and optical vibrations at Γ", "method": {"name": "the dielectric response, starting from the crystal as relaxed in r²SCAN+U (U = 1.7 eV on Mn)", "program": "our DFT code", "run_in": "PBEsol+U", "as_run": ["Perturbation theory here doesn't take r²SCAN+U with spin, so the crystal was relaxed again in PBEsol+U, with a U of 3.9 eV on Mn. Its cell is then 0.3% larger, and its gap on the k-mesh is 3.46 eV."], "by_quantity": ["birefringence: PBEsol+U, of the electrons alone, at long wavelengths, on the crystal relaxed again in that, with a U of 3.9 eV on Mn; in size", "electronic permittivity, static permittivity: PBEsol+U, on the crystal relaxed again in that, with a U of 3.9 eV on Mn", "refractive index: PBEsol+U, of the electrons alone, at long wavelengths, on the crystal relaxed again in that, with a U of 3.9 eV on Mn"], "in_general": "Perturbation theory gives the electronic permittivity and Born charges, without dispersion corrections. Where it can't take the ground state's functional, the crystal is relaxed in another. Harmonic vibrations give the ions' part. Against measurements, r²SCAN's electronic permittivity was typically 5% off (HSE06's 2%), at worst 31% high or 66% low, and the top frequency 3%. Across 120 crystals, r²SCAN's static permittivity was typically 4% off below 20, and 21% above. Our DFT code gives the electrons' response and force constants. A repeat uses VASP. Our own scripts take slopes where VASP gives only forces or Berry phases, impose symmetry and sum rules, find the modes, and apply Gonze and Lee's formulas.", "caveats": ["In our tests on other crystals, without a U, PBEsol's electronic permittivity was typically 10% above measurement, and more at narrow gaps."]}, "notes": ["Our DFT code calculated the response to a field and the vibrations at Γ by perturbation theory in PBEsol+U, for the relaxed crystal, in its magnetic order."], "values": {"electronic_permittivity": 2.48, "static_permittivity": 7.8, "refractive_index": 1.575, "birefringence": 0.033, "lowest_optical_vibration_at_Γ_in_cm⁻¹": 53, "highest_vibration_at_Γ_without_the_longitudinal_shift_in_cm⁻¹": 464, "highest_vibration_at_Γ_with_the_longitudinal_shift_in_cm⁻¹": 480}, "structure": {"cell": {"a": 4.887, "c": 3.319}, "sites": [["Mn", "2a", 0, 0, 0], ["F", "4f", 0.3051, 0.3051, 0]], "relaxed_in": "r²SCAN+U (U = 1.7 eV on Mn)", "starting_structure": "a measured one from the Crystallography Open Database"}, "notes_on_the_results": {"notes": ["Perturbation theory here doesn't take r²SCAN+U with spin, so the crystal was relaxed again in PBEsol+U, with a U of 3.9 eV on Mn. Its cell is then 0.3% larger, and its gap on the k-mesh is 3.46 eV. In our tests on other crystals, without a U, PBEsol's electronic permittivity was typically 10% above measurement, and more at narrow gaps.", "Electronic permittivity ε∞, with the ions held: 2.44 in the plane of a and b and 2.55 along c, with a mean of 2.48. Well below the gap and above the vibrations, the mean gives a refractive index of 1.575, and the birefringence is 0.033, with the higher index for a field along c.", "Born charges in e, as means over directions: Mn +2.35 (principal values +2.09, +2.43 and +2.53), F −1.17 (principal values −1.57, −1.26 and −0.69).", "Static permittivity, with the ions free and the cell held: 8.20 in the plane of a and b and 7.08 along c, with a mean of 7.83. Of the 5.35 that the ions add to the mean, 2.57 comes from the vibration at 146 cm⁻¹ (kinetic energy 75% F and 25% Mn), 1.51 from that at 279 cm⁻¹ (59% F and 41% Mn) and 1.21 from that at 348 cm⁻¹ (82% F and 18% Mn). The polar vibrations' mean frequency, weighted by what each adds and taken over inverse squares, is 188 cm⁻¹.", "Optical vibrations at Γ, without the longitudinal shift, in cm⁻¹: 53, 113, 146* (×2), 211, 234 (×2), 249* (×2), 279*, 316, 325, 348* (×2), 464. Those marked * are infrared-active. The lowest one's kinetic energy is 100% F, and the highest one's 100% F. With the field that a long polar wave brings, the highest frequency in any direction is 480 cm⁻¹, and that vibration's kinetic energy is 70% F and 30% Mn."]}, "run_times": {"this_calculation": ["Our DFT code, PBEsol+U single point, 2 runs (6 atoms, spin-polarised): 10 s (175 k-points) and 21 s (448 k-points) on 4 vCPUs (Intel Xeon).", "Our DFT code, PBEsol+U relaxation (6 atoms, 175 k-points, spin-polarised, 5 steps): 75 s on 4 vCPUs (Intel Xeon).", "Our DFT code, PBEsol+U single point with band energies, 2 runs (6 atoms, 448 k-points, spin-polarised): 18 s (bands at 39 k-points) and 37 s (bands at 141 k-points) on 4 vCPUs (Intel Xeon).", "Our DFT code, PBEsol+U DFPT Γ-point phonons, permittivity and Born charges with their ground state (6 atoms, 175 k-points, spin-polarised): 45 s on 16 vCPUs (Intel Xeon).", "Together these used 23 vCPU-minutes."]}}